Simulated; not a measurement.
{"property": "binding energies and charge levels of a defect pair", "host": "zinc-blende CdTe", "formula": "CdTe", "space_group": "F-43m", "defect": "Cl on a site of Te next to Na on a site of Cd", "symbol": "Cl_Te–Na_Cd", "method": "The defects' values and the gaps are calculated by DFT, and not measured. The main ones are the hybrid HSE06's, with r²SCAN's beside them where those were obtained. The program is the DFT code (and for some runs version 0.2.0), a plane-wave PAW code, at 420 eV, with one mean-value k-point in each supercell. In every functional the cell is held at r²SCAN's lattice, and the host's sites and the distances between them are r²SCAN's. At each charge r²SCAN relaxed many starts in the small cell (sites, bonds made or broken, spins and random moves), and the best of those in the main cell. HSE06 then relaxed the best few at the charges that might be stable, with further starts where a carrier might settle on one atom. Charged cells have Kumagai and Oba's correction (Phys. Rev. B 89, 195205), by our own code, with the static permittivity. Band edges are the perfect crystal's in the same functional, a hybrid's from a coarse mesh plus r²SCAN's change to a fine one, and they aren't shifted to the measured gap. As a check of the size, r²SCAN's lowest structures were relaxed again in the large cell. There is no spin–orbit coupling, dispersion term or vibrational energy. Each run's spin is collinear and fixed. Open shells with no net spin were tried only on dangling bonds in a covalent crystal, or where some moments had turned over by themselves. Holes on separate anions were mostly tried only with parallel spins, so their net spin is undecided.", "known_error": "Against 60 measured levels of pairs, most of them in Si and none a deep one in an oxide, this method's HSE06 missed by 0.09 eV on average and by at most 0.42, so close levels or spins may be in the wrong order, and 14 of the 60 came out metastable or at or beyond a band's edge. Against 18 measured binding energies HSE06 missed by 0.21 eV on average and by at most 0.74, nearly always binding too strongly. Other functionals' values weren't checked against measurements. Levels in wide-gap oxides and nitrides are probably less sure, since they move with the share of exact exchange. The large cell moved about 95% of r²SCAN's levels and bindings by 0.09 eV or less, though it tends to move a layered host's further. Searching 61 defects again, with three times the random moves, found a lower state in HSE06 for 5 of them, by 0.2 to 0.5 eV, and at 7 of 183 stable charges.", "definitions": "The two parts are nearest neighbours of their kinds of site, and an interstitial lies beside its partner or on an atom beside it. A binding energy is the separate parts' energy less the pair's, so it's positive where they attract. At a fixed charge the parts share it in the cheapest way that their counted states allow, which may leave a hole (h⁺) or an electron (e⁻) to the crystal. At a given Fermi level each has its own stable charge, and electrons come and go at that level. A neutral defect is the lowest of its neutral state and its charged ones with their carriers given to the crystal, at the band's edge or self-trapped. Each charge has the lowest sites, shape and spin that were found for it, so a level may join states on unlike sites. Levels are thermodynamic. Stable charges, structures and unlabelled values are HSE06's. A level at or just beyond an edge is of a localised state, and may lie inside the real gap, above all where HSE06's is too narrow. Another functional's values are for the same charges, from its own valence band, and may lie outside its own gap. They're left out where no such state was obtained in it, or its lowest isn't counted. A state isn't counted if a carrier has over 30% of its weight spread on the far half of the atoms, so shallow, hydrogen-like levels are missing, and such a donor or acceptor shows as charged across the gap. Nor is one in which the host breaks down at an extreme charge, by joining its anions with more holes than the parts bring or by further atoms leaving their sites, though most that have a milder charge's shape do count, as do most pairs with v_O at +2. Such states weren't searched in full. A state's energy is its cell's less the perfect cell's, with its electrons exchanged at the valence band's top and no reservoir for its atoms. Its nearest atoms are in Å from its middle. An atom's moment is the spin in its share of the cell, which can be a neighbour's dangling bond's. A small v is a vacancy.", "notes_with_values_in_HSE06_unless_they_name_another_method": ["Some of these results are doubtful; see the notes after them."], "band_gap_eV": {"HSE06": 1.51, "r2SCAN": 1.17}, "binding_energies": {"at_fixed_charge": [{"reaction": "Cl_Te(+1) + Na_Cd(-1) → Cl_Te–Na_Cd(0)", "binding_eV": {"HSE06": 0.89, "r2SCAN": 0.89, "r2SCAN_in_the_large_cell": 0.89}}], "by_fermi_level_in_HSE06": [{"fermi_level": "the valence band's top", "reaction": "Cl_Te(+1) + Na_Cd(-1) → Cl_Te–Na_Cd(0)", "binding_eV": {"HSE06": 0.89}}, {"fermi_level": "mid-gap", "reaction": "Cl_Te(+1) + Na_Cd(-1) → Cl_Te–Na_Cd(0)", "binding_eV": {"HSE06": 0.89}}, {"fermi_level": "the conduction band's bottom", "reaction": "Cl_Te(+1) + Na_Cd(-1) → Cl_Te–Na_Cd(0)", "binding_eV": {"HSE06": 0.89}}], "between_neutral_defects_in_HSE06": {"binding_eV": {"HSE06": 2.41}, "with_their_carriers_in_the_crystal": ["Cl_Te(+1)", "Na_Cd(-1)"]}, "further_apart_in_r2SCAN": {"charge": 0, "about": "Some pairings beyond nearest neighbours, on the nearest pair's kinds of site, each relaxed once at its spin, with no search. A negative energy means that it's bound more strongly.", "pairings": [{"sites_apart_Å": 5.44, "energy_above_the_nearest_pair_eV": {"r2SCAN": 0.65}}]}}, "stable_charges_in_HSE06": [0], "charge_transition_levels": [], "parts_alone": {"Cl_Te": {"stable_charges_in_HSE06": [1], "charge_transition_levels": []}, "Na_Cd": {"stable_charges_in_HSE06": [-1], "charge_transition_levels": []}}, "states": [{"method": "HSE06", "charge": 1, "stable_for_fermi_levels_eV": null, "net_spin_μB": 1, "structure": "One Cl lies 0.58 Å from a 4-fold site of Te, with 2 Cd at 2.68 to 2.71 Å and 1 Na at 2.72 Å. One Na lies between the sites, with 1 Cl at 2.72 Å, 4 Cd at 3.09 to 3.23 Å and 5 Te at 3.25 to 3.62 Å. A 4-fold site of Cd is empty, 3.33 Å from the Cl and 5.13 Å from the Na. Those two atoms are 2.72 Å apart. Its largest moments, in μB, are 0.51 on Te.", "energy_eV": {"HSE06": 12675.71}, "of_which_Kumagai_Oba_correction_eV": 0.02}, {"method": "HSE06", "charge": 0, "stable_for_fermi_levels_eV": [0.0, 1.51], "net_spin_μB": 0, "structure": "One Cl lies 0.47 Å from a 4-fold site of Te, with 1 Na at 2.71 Å and 3 Cd at 2.86 to 2.90 Å. One Na lies 0.60 Å from a 4-fold site of Cd, with 1 Cl at 2.71 Å and 3 Te at 3.04 Å. Those two atoms are 2.71 Å apart.", "energy_eV": {"HSE06": 12674.537}, "of_which_Kumagai_Oba_correction_eV": 0, "nearest_atoms": ["Cl -0.78 0.78 -0.78", "Na 0.78 -0.78 0.78", "Cd -2.26 -1.17 -2.26", "Cd 1.18 2.27 -2.27", "Cd -2.28 2.28 1.19", "Te 2.74 -2.73 -0.48", "Te -0.48 -2.73 2.74", "Te 2.73 0.48 2.74"]}], "search": {"charges_tried": [-2, -1, 0, 1, 2], "r2SCAN_relaxations_in_the_small_cell": 234, "r2SCAN_relaxations_in_the_main_cell": 22, "HSE06_relaxations": 6}, "host_crystal": {"lattice": "relaxed in r²SCAN", "primitive_cell_Å": ["3.2787 -3.2787 0.0000", "-3.2787 0.0000 -3.2787", "3.2787 3.2787 0.0000"], "atoms_Å": ["Cd 0.0000 0.0000 0.0000", "Te 1.6394 -1.6394 -1.6393"], "static_permittivity_in_r2SCAN_xx_yy_zz": [10.7, 10.7, 10.7], "supercells": {"small": {"atoms": 64, "nearest_image_Å": 13.1}, "main": {"atoms": 216, "nearest_image_Å": 19.7, "matrix": [[-3, -6, -3], [-3, 0, 3], [-3, 0, -3]], "k_point": [0.23, -0.23, -0.25]}, "large": {"atoms": 304, "nearest_image_Å": 24.1}}}, "notes_on_the_results": {"notes_with_values_in_HSE06_unless_they_name_another_method": ["For Cl_Te–Na_Cd(+1), 2 of 5 relaxations in HSE06 gave no result, so a lower state may be missing.", "For Na_Cd(0), 2 of 3 relaxations in HSE06 gave no result, so a lower state may be missing."]}, "run_times": ["search of many r²SCAN relaxations, four at a time, in the small cell, 9 runs (64 atoms): 2,235 to 5,098 s each on 16 vCPUs (AMD EPYC).", "r²SCAN relaxation, in the main cell, 24 runs: 7 to 39 s each on one H100.", "HSE06 band edges, in the primitive cell (2 atoms): 16 s on 32 vCPUs (AMD EPYC).", "r²SCAN band edges, in the primitive cell, 2 runs (2 atoms): 8 to 29 s each on 32 vCPUs (AMD EPYC).", "HSE06 relaxation, in the main cell, 5 runs: 29 to 203 s each on one H100.", "HSE06 relaxation, in the main cell, which ended unfinished, 2 runs: 252 to 314 s each on 16 vCPUs (AMD EPYC).", "HSE06 run in the DFT code that was repeated with more memory, which ended unfinished, 2 runs: 3,800 to 3,955 s each on 60 vCPUs (Intel Xeon).", "r²SCAN relaxation, in the large cell, 2 runs: 12 to 18 s each on one H100."]}